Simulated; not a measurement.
{"formula": "Li5NbO5", "space_group": "C2/c", "property": "lattice thermal conductivity", "of": {"temperature_K": 300}, "method": {"name": "the phonons' Boltzmann equation with three-phonon, four-phonon and isotope scattering, and wave-like tunnelling between branches, on forces from r²SCAN", "program": "The DFT code, phono3py 4.13 and FourPhonon 1.3, with our own scripts for the force constants", "known_error": "In our test of r²SCAN near 300 K on 7 crystals with such strongly damped phonons, it was typically a factor of 1.4 from the measured value, and mostly too low."}, "notes": ["The crystal is taken as perfectly ordered, and any mixing of its elements on one kind of site, as in a solid solution, would usually lower the conductivity, and greatly if their masses differ widely.", "The conductivity is a mean over directions, for the perfect lattice as it is at 0 K, whether or not that survives to this temperature.", "The force constants were fitted to the forces in 70 randomly displaced supercells, with Born charges found by perturbation theory with r²SCAN.", "The strongest bonds set the cubic forces' share, which says little of a loosely held atom.", "The carriers' medians are weighted by the heat that each mode carries, and that of the free path needn't be the product of the other two. These medians follow whichever modes still carry the heat, so more scattering can raise them.", "Branches are counted from the lowest at each wavevector.", "The phonons' mesh has 350 wavevectors, and a listed mode's share of the heat is that of all its equivalent wavevectors together. The modes nearest Γ also stand for the longer waves that the mesh misses, so their shares, and those of the lowest frequencies, depend on the mesh.", "Tunnelling between branches is in the conductivity, and is left out of the shares of the heat and of the medians.", "The grains' walls are taken to scatter every phonon. The values by axis within one grain have the bulk crystal's tunnelling.", "An element's sites are numbered in the order in which the structure lists them.", "Wavevectors q are in the reciprocal axes of the conventional cell.", "The remaining notes are on the crystal's structure and ground state.", "In a wide-gap oxide of Ti, V, Nb, Ta, Mo or W, the gap in r²SCAN is typically 0 to 15% below the measured edge of absorption, by our tests."], "caution": "Some of these results are doubtful; see the notes after them.", "values": {"conductivity_W_per_m_K": 3.7, "conductivity_by_axis_W_per_m_K": {"a": 3.8, "b": 3.8, "c": 3.5}, "principal_conductivities_W_per_m_K": [3.4, 3.8, 4.0], "isotopically_pure_conductivity_W_per_m_K": 3.7, "conductivity_in_100_nm_grains_W_per_m_K": 3.0, "conductivity_by_axis_within_one_100_nm_grain_W_per_m_K": {"a": 3.2, "b": 3.0, "c": 2.9}, "frequency_below_which_heat_is_carried_in_100_nm_grains_cm-1": {"50%": 88, "90%": 270}, "percent_of_heat_by_the_lowest_three_branches_in_100_nm_grains": 64, "lattice_thermal_diffusivity_mm2_per_s": 1.3, "isochoric_heat_capacity_MJ_per_m3_K": 2.96, "heat_carriers": {"median_free_path_nm": 16, "median_speed_km_per_s": 3.8, "median_lifetime_ps": 4.0, "percent_of_heat_capacity_that_carries_half_the_heat": 0.67}, "frequency_below_which_heat_is_carried_cm-1": {"50%": 73, "90%": 205}, "percent_of_heat_by_frequency_cm-1": {"0 to 50": 30, "50 to 100": 35, "100 to 150": 20, "150 to 200": 5, "200 to 250": 2, "250 to 300": 2, "300 to 350": 1, "350 to 400": 1, "over 400": 5}, "percent_of_heat_by_branch": {"1": 20, "2": 33, "3": 19, "4": 8, "5": 5, "6": 2, "7 to 66": 13}, "modes_that_carry_the_most_heat": [{"branch": 2, "at": "q = (0, 1/5, 0)", "equivalent_wavevectors": 2, "frequency_cm-1": 34, "speed_km_per_s": 4.6, "lifetime_ps": 36, "percent_of_heat": 4.6}, {"branch": 2, "at": "q = (0, 0, 1/5)", "equivalent_wavevectors": 2, "frequency_cm-1": 31, "speed_km_per_s": 4.2, "lifetime_ps": 33, "percent_of_heat": 3.6}, {"branch": 2, "at": "q = (1/7, 1/5, 0)", "equivalent_wavevectors": 4, "frequency_cm-1": 47, "speed_km_per_s": 4.2, "lifetime_ps": 17, "percent_of_heat": 3.4}, {"branch": 3, "at": "q = (0, 0, 1/5)", "equivalent_wavevectors": 2, "frequency_cm-1": 50, "speed_km_per_s": 6.3, "lifetime_ps": 11, "percent_of_heat": 2.8}, {"branch": 1, "at": "q = (0, 1/5, 0)", "equivalent_wavevectors": 2, "frequency_cm-1": 28, "speed_km_per_s": 3.8, "lifetime_ps": 33, "percent_of_heat": 2.8}, {"branch": 3, "at": "q = (0, 1/5, 1/5)", "equivalent_wavevectors": 4, "frequency_cm-1": 74, "speed_km_per_s": 6.6, "lifetime_ps": 5.5, "percent_of_heat": 2.5}, {"branch": 3, "at": "q = (1/7, 0, −1/5)", "equivalent_wavevectors": 2, "frequency_cm-1": 67, "speed_km_per_s": 6.7, "lifetime_ps": 6.6, "percent_of_heat": 1.9}, {"branch": 2, "at": "q = (1/7, 0, 0)", "equivalent_wavevectors": 2, "frequency_cm-1": 37, "speed_km_per_s": 4.3, "lifetime_ps": 14, "percent_of_heat": 1.9}], "heat_capacity_weighted_anharmonic_linewidth_percent_of_frequency": 4.5, "cubic_forces_at_classical_thermal_displacements_percent_of_harmonic": 18, "four_phonon_percent_of_heat_carrying_phonons_scattering": 9, "tunnelling_percent_of_conductivity": 20}, "structure": {"cell": {"a": 5.66, "b": 9.209, "c": 8.948, "beta": 104.25}, "sites": [["Li", "4e", 0, 0.1694, 0.25], ["Li", "8f", 0.1243, 0.3253, 0.0598], ["Li", "8f", 0.1583, 0.1138, 0.5422], ["Nb", "4e", 0, 0.5872, 0.25], ["O", "4e", 0, 0.3852, 0.25], ["O", "8f", 0.1584, 0.3306, 0.6064], ["O", "8f", 0.1863, 0.1123, 0.0878]], "relaxed_in": "r²SCAN", "starting_structure": "a calculated one from the Alexandria database"}, "ground_state": {"method": "r²SCAN", "program": "dft", "energy_above_hull_meV_per_atom": 32, "magnetic_order": "none"}, "notes_on_the_results": {"notes": ["The direction of the lowest principal value lies 25° from c.", "The conductivity would be 9% higher without four-phonon scattering, and unchanged in the relaxation-time approximation.", "Our own correction for the longest sound waves, which phono3py's mesh samples poorly, gives 13% of the conductivity.", "Tunnelling isn't calculated again for the mean values without four-phonon scattering, with one isotope of each element and in grains, but is held at 0.74 W/(m K).", "By the fitted force constants, the lowest optical mode at Γ is 83 cm⁻¹, with 63% of its kinetic energy on O (33% on O1 and 22% on O2) and 30% on Nb; and the lowest mode of the waves that double the cell, at q = (0, 0, 1/2), is 61 cm⁻¹, moving the atoms mostly along a, with 44% of its kinetic energy on Nb, 43% on O (15% on O1 and 14% on O2) and 13% on Li.", "At 300 K its phonons are strongly damped. Heat then also shifts their frequencies, which is left out, and can change the value by a third or more.", "A separate calculation of its harmonic spectrum, by frozen waves, found no imaginary mode at its own wavevectors.", "The remaining notes are on the crystal's structure and ground state.", "Another structure of this formula, one from the Materials Project in space group C2/m, lies 22 meV per atom below the crystal."]}, "run_times": {"this_property": ["Drawing of randomly displaced supercells: 3 s on 4 vCPUs (Intel Xeon).", "r²SCAN single point, 74 runs: from 7 s (66 atoms, 6 k-points) to 25 s (110 atoms, 6 k-points) on 16 vCPUs, summing to 16 min.", "r²SCAN DFPT permittivity and Born charges with their ground state (22 atoms, 45 k-points, further k-points of its own for the field's response): 11 s on 16 vCPUs (AMD EPYC).", "phono3py and FourPhonon, phonon Boltzmann transport with three-phonon scattering and randomly sampled four-phonon processes, after a fit of force constants to given forces (22 atoms, 350 three-phonon q-points): 6.9 min on 16 vCPUs (AMD EPYC).", "Together these used 6.1 vCPU-hours."]}}